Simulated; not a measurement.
{"material": "amorphous SiO₂/largely crystalline HfO₂ with an oxide layer of 50% B and 50% Sr", "family": "dipole layers between amorphous silica and largely crystalline hafnia", "design": {"dopant": "B", "codopant": "Sr", "share": 50}, "added_cations_1e14_per_cm2": {"B": 3.63, "Sr": 3.63}, "method": "Learned potentials made this structure. NEP89 quenched the two films, and PET-MAD relaxed them, and then, with every mass set to 25 u, melted the middle of the stack at 5000 K, held it at 3200 K for 4.5 ps, cooled it to 1400 K in 9 ps and then to 100 K, and relaxed it. r²SCAN at 500 eV (PAW, Γ point, dipole correction) then relaxed it for up to 12 steps, towards 0.12 eV/Å. Atoms tagged 0 stayed where the potentials put them, and those tagged 2 moved as one body. The undoped stacks' and crystalline oxides' values were calculated beforehand in the DFT code, with the same PAW files. A threshold shift is the vacuum step of a blank, which is the same stack with a layer of HfO₂, less this stack's.", "check_against_measurements": "This method missed its check: for six elements, differences between mean shifts were 0.32 V off, where 0.25 was allowed and predicting no change gives 0.44. That supports a large change's direction, and not its size. The other quantities are unchecked. No measured shift was compared for B. Measured with Sr alone, in other stacks: the most negative of five caps of unknown dose (Kirsch et al., Applied Physics Letters, 2008), whose shifts were 0.25 to 0.6 V in size (Sivasubramani et al., VLSI Symposium 2007).", "limits": "There is no silicon channel, gate metal or fixed charge, and the layer was put at the interface by hand. The potentials have no explicit long-range electrostatics. PET-MAD's energies favour large dipoles more than r²SCAN's do, so it probably exaggerates differences between layers. The slab's free faces can set its gap. The melt's height is fixed by an assumed volume for each oxide, which the added thickness mostly repeats.", "note": "This is one small glass. Its step scatters from glass to glass by 0.6 to 1.2 V, depending on the layer, so only the mean of many is a prediction. A state's shares are as the DFT code divides it among the atoms, and another division would give other shares.", "zero_of_the_shifts": "The blank only adds HfO₂ to HfO₂, which should shift nothing, yet its vacuum step lies 0.26 ± 0.05 V from that of the stack with no layer, for an unknown cause. So the zero of these shifts is unsure by about that much, and those from the blank were mostly more negative than the measured ones.", "threshold_shift_of_all_cells_V": {"mean": -0.779, "standard_error": 0.09, "cells": 127, "mean_from_the_stack_with_no_layer": -0.516}, "r2SCAN": {"vacuum_step_hafnia_less_silica_eV": -2.491, "slab_gap_eV": 2.854, "highest_filled_state_shares": {"Si": 0.01, "O": 0.94, "Hf": 0.01, "B": 0.03, "Sr": 0.01}, "lowest_empty_state_shares": {"Si": 0.0, "O": 0.39, "Hf": 0.61, "B": 0.0, "Sr": 0.0}, "threshold_shift_V": 1.095, "largest_force_left_eV_per_angstrom": 0.086, "dopants": {"B": {"effective_coordination_number": 2.66, "oxygen_bond_angstrom": 1.345, "share_of_its_oxygens_on_Si": 0.2, "share_of_its_oxygens_on_Hf": 0.4}, "Sr": {"effective_coordination_number": 4.86, "oxygen_bond_angstrom": 2.5, "share_of_its_oxygens_on_Si": 0.74, "share_of_its_oxygens_on_Hf": 0.05}}, "Si_O_Si_bridges": 43, "oxygens_on_one_Si": 10, "O_O_bonds": 0}, "structure_from_the_learned_potentials": {"cell_angstrom": [10.5, 10.5, 29.0], "elements": "Si O O Si O O O O O O O O O O Si O O O O Si O Si O Si O O O Si O O Si O Si Si O O O O O Si O O Si Si Si Si Si O O O O O O Si Si O O O Si Si Si Si O O O O O O Si Si O O O O Hf O O Hf Hf O O Hf O O O O O Hf Hf O O Hf Hf O O Hf O O O O O Hf O O O Hf Hf Hf O O Hf O O O Hf O O O O O O O O Hf O Hf Hf Hf Hf O O O O O O O O Hf Hf Hf Hf O O O O B Sr O O O O Sr O Sr B O O B O B Sr O", "tags": "100111110011010010000000101011011001100100010100000110010011110011111001221221222221111112221121211121212221121212221122112211212111221212221111111111111111111111", "positions_angstrom": [[5.465, 5.252, 10.012], [6.033, 1.217, 6.401], [3.886, 8.082, 8.717], [3.618, 1.778, 15.404], [2.458, 10.05, 10.609], [9.776, 6.525, 11.893], [10.175, 0.294, 9.954], [6.957, 4.659, 10.582], [4.447, 2.524, 8.128], [1.002, 2.716, 5.364], [3.464, 0.436, 16.331], [7.394, 2.082, 11.241], [8.086, 0.843, 8.087], [1.497, 7.755, 9.862], [3.244, 1.565, 8.657], [6.092, 9.52, 7.933], [1.161, 4.638, 12.368], [9.304, 9.105, 8.136], [6.905, 5.936, 6.13], [1.547, 9.244, 5.968], [5.449, 5.414, 8.38], [9.769, 4.477, 8.597], [0.288, 3.91, 7.497], [2.596, 6.413, 6.091], [6.779, 0.227, 13.095], [10.462, 9.365, 5.689], [7.819, 10.099, 10.478], [6.982, 0.121, 7.103], [2.362, 2.227, 14.54], [4.33, 4.433, 10.684], [2.14, 1.703, 5.979], [9.2, 3.912, 11.769], [4.883, 8.017, 11.482], [4.805, 9.402, 8.904], [7.857, 9.764, 6.035], [8.796, 3.311, 9.244], [3.215, 7.955, 11.868], [8.753, 5.523, 7.907], [1.642, 5.239, 5.493], [2.663, 0.989, 11.348], [5.622, 3.816, 6.228], [9.032, 7.354, 6.072], [8.516, 5.862, 6.343], [7.701, 0.583, 11.814], [4.952, 2.414, 6.577], [0.034, 0.127, 11.544], [9.152, 8.893, 6.5], [4.192, 6.049, 6.072], [2.104, 0.169, 5.427], [2.278, 7.878, 5.386], [9.487, 4.816, 5.482], [2.724, 2.022, 10.09], [0.567, 9.127, 11.942], [5.515, 5.344, 6.744], [2.284, 7.912, 8.468], [5.167, 9.307, 10.497], [2.138, 6.531, 7.646], [2.01, 1.713, 7.615], [8.834, 10.322, 9.157], [1.909, 8.635, 11.143], [10.348, 5.138, 11.463], [8.053, 3.458, 10.676], [3.814, 0.082, 8.495], [1.738, 9.137, 7.572], [0.131, 5.024, 9.855], [9.237, 0.553, 12.441], [5.542, 6.77, 10.654], [3.84, 1.187, 12.319], [6.317, 0.616, 14.647], [0.465, 4.179, 5.906], [3.65, 2.209, 5.63], [5.552, 7.954, 12.924], [7.297, 10.135, 23.569], [2.049, 3.124, 23.587], [7.419, 8.563, 19.536], [2.049, 10.129, 23.575], [4.492, 6.621, 23.636], [2.392, 8.462, 19.397], [5.921, 3.124, 22.095], [9.736, 3.128, 23.633], [7.296, 3.131, 23.563], [0.676, 10.129, 22.103], [9.738, 6.631, 23.627], [0.623, 1.406, 18.158], [6.172, 8.367, 17.986], [8.348, 0.807, 17.546], [3.717, 8.163, 17.651], [4.84, 3.335, 18.079], [7.454, 4.701, 19.524], [2.049, 6.631, 23.585], [4.492, 3.119, 23.631], [0.678, 3.13, 22.112], [2.284, 4.937, 19.484], [8.57, 2.907, 19.365], [10.062, 4.879, 21.817], [4.837, 10.02, 17.465], [2.085, 8.377, 21.623], [0.923, 10.067, 19.972], [8.653, 10.256, 19.732], [3.366, 10.309, 19.11], [7.333, 8.378, 21.618], [10.397, 6.682, 17.927], [10.06, 8.38, 21.811], [1.011, 4.82, 17.889], [2.088, 4.881, 21.63], [8.591, 8.379, 23.2], [3.341, 1.372, 23.208], [7.263, 1.28, 19.393], [1.002, 6.615, 19.861], [7.335, 4.887, 21.614], [2.106, 1.352, 19.534], [4.492, 10.121, 23.633], [9.031, 8.124, 18.434], [9.738, 10.129, 23.626], [8.588, 1.379, 23.197], [7.332, 1.38, 21.611], [0.887, 3.23, 19.98], [6.468, 6.63, 19.945], [10.06, 1.382, 21.813], [4.805, 1.372, 21.812], [3.587, 6.803, 19.894], [6.197, 4.928, 17.98], [4.81, 4.875, 21.82], [3.341, 8.371, 23.209], [5.706, 1.376, 18.008], [4.945, 6.695, 18.437], [8.588, 4.879, 23.2], [10.074, 10.034, 18.27], [5.922, 10.125, 22.101], [3.332, 2.963, 19.363], [6.123, 3.116, 19.942], [0.498, 5.008, 14.604], [2.085, 1.384, 21.623], [4.809, 8.373, 21.818], [9.091, 5.231, 18.563], [7.298, 6.63, 23.579], [9.335, 2.643, 16.421], [0.679, 6.63, 22.108], [5.927, 6.625, 22.106], [3.344, 4.872, 23.213], [10.178, 3.304, 18.207], [3.71, 5.124, 18.048], [5.846, 9.918, 15.636], [1.008, 8.472, 17.947], [2.721, 5.649, 13.878], [9.806, 5.697, 15.012], [3.625, 7.836, 14.455], [1.522, 8.854, 14.795], [8.634, 5.41, 14.496], [6.12, 10.115, 19.976], [7.67, 1.378, 15.274], [7.6, 6.468, 12.667], [10.242, 10.015, 16.14], [0.013, 2.603, 14.003], [8.43, 1.598, 16.4], [1.13, 1.24, 11.998], [5.081, 1.675, 14.565], [1.496, 5.216, 13.651], [4.027, 3.016, 16.385], [0.65, 9.394, 15.492], [3.807, 3.551, 12.74], [10.033, 6.602, 16.038]]}, "structure_after_r2SCAN": {"cell_angstrom": [10.5, 10.5, 29.0], "elements": "Si O O Si O O O O O O O O O O Si O O O O Si O Si O Si O O O Si O O Si O Si Si O O O O O Si O O Si Si Si Si Si O O O O O O Si Si O O O Si Si Si Si O O O O O O Si Si O O O O Hf O O Hf Hf O O Hf O O O O O Hf Hf O O Hf Hf O O Hf O O O O O Hf O O O Hf Hf Hf O O Hf O O O Hf O O O O O O O O Hf O Hf Hf Hf Hf O O O O O O O O Hf Hf Hf Hf O O O O B Sr O O O O Sr O Sr B O O B O B Sr O", "tags": "100111110011010010000000101011011001100100010100000110010011110011111001221221222221111112221121211121212221121212221122112211212111221212221111111111111111111111", "positions_angstrom": [[5.493, 5.294, 10.002], [6.033, 1.217, 6.401], [3.886, 8.082, 8.717], [3.612, 2.077, 15.282], [2.452, 10.061, 10.626], [9.877, 6.582, 11.87], [10.175, 0.341, 9.916], [7.006, 4.765, 10.565], [4.447, 2.524, 8.128], [1.002, 2.716, 5.364], [3.499, 0.803, 16.29], [7.385, 2.163, 11.183], [8.086, 0.843, 8.087], [1.474, 7.772, 9.849], [3.244, 1.565, 8.657], [6.092, 9.52, 7.933], [1.205, 4.67, 12.317], [9.304, 9.105, 8.136], [6.905, 5.936, 6.13], [1.547, 9.244, 5.968], [5.449, 5.414, 8.38], [9.769, 4.477, 8.597], [0.288, 3.91, 7.497], [2.596, 6.413, 6.091], [6.731, 0.386, 13.001], [10.462, 9.365, 5.689], [7.816, 10.134, 10.452], [6.982, 0.121, 7.103], [2.311, 2.442, 14.449], [4.374, 4.432, 10.634], [2.14, 1.703, 5.979], [9.217, 3.973, 11.76], [4.833, 8.051, 11.484], [4.805, 9.402, 8.904], [7.857, 9.764, 6.035], [8.807, 3.321, 9.246], [3.171, 7.952, 11.846], [8.753, 5.523, 7.907], [1.642, 5.239, 5.493], [2.66, 1.0, 11.358], [5.622, 3.816, 6.228], [9.032, 7.354, 6.072], [8.516, 5.862, 6.343], [7.692, 0.67, 11.739], [4.952, 2.414, 6.577], [0.019, 0.167, 11.502], [9.152, 8.893, 6.5], [4.192, 6.049, 6.072], [2.104, 0.169, 5.427], [2.278, 7.878, 5.386], [9.487, 4.816, 5.482], [2.739, 2.025, 10.096], [0.509, 9.157, 11.896], [5.515, 5.344, 6.744], [2.284, 7.912, 8.468], [5.154, 9.33, 10.5], [2.138, 6.531, 7.646], [2.01, 1.713, 7.615], [8.844, 10.332, 9.134], [1.867, 8.652, 11.133], [10.383, 5.174, 11.429], [8.064, 3.535, 10.663], [3.814, 0.082, 8.495], [1.738, 9.137, 7.572], [0.147, 5.042, 9.83], [9.218, 0.622, 12.383], [5.52, 6.804, 10.672], [3.808, 1.216, 12.356], [6.321, 0.949, 14.492], [0.465, 4.179, 5.906], [3.65, 2.209, 5.63], [5.486, 8.025, 12.935], [7.392, 10.569, 23.263], [2.144, 3.558, 23.28], [7.536, 8.981, 19.233], [2.144, 10.562, 23.268], [4.588, 7.055, 23.329], [2.469, 8.868, 19.115], [6.017, 3.558, 21.789], [9.832, 3.562, 23.326], [7.392, 3.565, 23.256], [0.772, 10.563, 21.796], [9.833, 7.065, 23.32], [0.713, 1.844, 17.876], [6.271, 8.742, 17.728], [8.396, 1.17, 17.267], [3.793, 8.568, 17.435], [4.921, 3.757, 17.799], [7.553, 5.131, 19.211], [2.144, 7.065, 23.279], [4.588, 3.553, 23.324], [0.774, 3.564, 21.805], [2.372, 5.359, 19.182], [8.665, 3.34, 19.043], [10.157, 5.313, 21.511], [4.962, 10.422, 17.334], [2.18, 8.81, 21.316], [0.996, 10.498, 19.666], [8.751, 10.682, 19.455], [3.467, 10.705, 18.965], [7.428, 8.812, 21.311], [10.496, 7.118, 17.604], [10.155, 8.814, 21.505], [1.112, 5.258, 17.588], [2.183, 5.315, 21.323], [8.686, 8.813, 22.893], [3.436, 1.805, 22.902], [7.37, 1.717, 19.099], [1.092, 7.06, 19.558], [7.43, 5.32, 21.307], [2.212, 1.772, 19.229], [4.587, 10.555, 23.327], [9.131, 8.566, 18.116], [9.833, 10.563, 23.319], [8.683, 1.813, 22.89], [7.427, 1.814, 21.305], [0.968, 3.669, 19.677], [6.57, 7.046, 19.664], [10.156, 1.816, 21.506], [4.9, 1.806, 21.505], [3.677, 7.193, 19.641], [6.287, 5.342, 17.69], [4.906, 5.309, 21.514], [3.436, 8.805, 22.902], [5.805, 1.835, 17.744], [5.036, 7.099, 18.185], [8.684, 5.313, 22.894], [10.166, 10.468, 17.97], [6.018, 10.559, 21.794], [3.428, 3.398, 19.11], [6.224, 3.556, 19.658], [0.247, 5.126, 14.394], [2.18, 1.818, 21.317], [4.904, 8.807, 21.511], [9.192, 5.671, 18.262], [7.394, 7.064, 23.273], [9.341, 3.035, 16.182], [0.774, 7.064, 21.802], [6.023, 7.059, 21.799], [3.439, 5.306, 22.907], [10.274, 3.741, 17.895], [3.794, 5.554, 17.754], [5.921, 10.302, 15.548], [1.102, 8.911, 17.633], [2.568, 5.796, 13.936], [9.726, 6.035, 14.836], [3.566, 7.914, 14.445], [1.703, 9.373, 14.531], [8.469, 5.894, 14.498], [6.204, 10.534, 19.634], [7.692, 1.769, 15.013], [7.636, 6.744, 12.513], [10.403, 10.562, 15.829], [-0.026, 2.658, 13.856], [8.448, 1.986, 16.14], [1.117, 1.265, 11.974], [5.081, 2.005, 14.441], [1.389, 5.322, 13.609], [3.99, 3.39, 16.184], [0.834, 9.932, 15.212], [3.663, 3.664, 12.626], [10.209, 7.012, 15.716]]}, "run_times": ["melt and quench of 2 cells with the learned potential PET-MAD, 64 runs (162 atoms): 2,868 to 6,389 s each on 4 vCPUs (AMD EPYC).", "r²SCAN relaxation, 128 runs (162 atoms): 114 to 1,656 s each on 16 vCPUs (AMD EPYC, Intel Xeon).", "HSE06 single point, 4 runs (162 atoms): 556 to 766 s each on 16 vCPUs (AMD EPYC, Intel Xeon)."]}